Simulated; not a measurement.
{"formula": "BiMnO3", "space_group": "C2/c", "property": "the electronic and static permittivities, Born charges and optical vibrations at Γ", "method": {"name": "the dielectric response, starting from the crystal as relaxed in PBE+U (U = 3.9 eV on Mn)", "program": "our DFT code", "run_in": "PBE+U", "as_run": ["Our DFT code calculated the response to a field and the vibrations at Γ by perturbation theory in PBE+U, for the relaxed crystal, in its magnetic order."], "by_quantity": ["birefringence: PBE+U, of the electrons alone, at long wavelengths; in size", "refractive index: PBE+U, of the electrons alone, at long wavelengths"], "in_general": "Perturbation theory gives the electronic permittivity and, except in most magnets, the Born charges. Where it can't take the ground state's functional, another stands in. Harmonic vibrations give the ions' part. Against measurements, r²SCAN's electronic permittivity was typically 5% off (HSE06's 2%), at worst 31% high or 66% low, and the top frequency 3%. Across 120 crystals, r²SCAN's static permittivity was typically 4% off below 20, and 21% above. Our DFT code gives the electrons' response and force constants. A repeat uses VASP. Our own scripts take slopes where runs give only forces or Berry phases, impose symmetry and sum rules, find the modes, and apply Gonze and Lee's formulas."}, "notes": ["Our DFT code calculated the response to a field and the vibrations at Γ by perturbation theory in PBE+U, for the relaxed crystal, in its magnetic order."], "caution": "Some of these results are doubtful; see the notes after them.", "structure": {"cell": {"a": 9.743, "b": 5.734, "c": 10.04, "beta": 111.34}, "sites": [["Bi", "8f", 0.1384, 0.2188, 0.622], ["Mn", "4c", 0.25, 0.25, 0], ["Mn", "4e", 0, 0.204, 0.25], ["O", "8f", 0.0992, 0.1686, 0.0787], ["O", "8f", 0.1452, 0.4223, 0.373], ["O", "8f", 0.15, 0.0491, 0.8331]], "relaxed_in": "PBE+U (U = 3.9 eV on Mn)", "starting_structure": "a calculated one from the Materials Project"}, "values": {"electronic_permittivity": 9.96, "static_permittivity": 42.3, "refractive_index": 3.156, "birefringence": 0.269, "lowest_optical_vibration_at_Γ_in_cm⁻¹": 39, "highest_vibration_at_Γ_without_the_longitudinal_shift_in_cm⁻¹": 555, "highest_vibration_at_Γ_with_the_longitudinal_shift_in_cm⁻¹": 581}, "notes_on_the_results": {"notes": ["Electronic permittivity ε∞, with the ions held: 9.36 along b, and from 9.43 to 11.09 in the plane of a and c, with a mean of 9.96. Well below the gap and above the vibrations, the mean gives a refractive index of 3.156, and the birefringence is 0.269. In PBE+U, whose gaps are usually too narrow, the least direct gap is only 0.52 eV, and spin–orbit coupling is left out, so the index and the figures that follow from it may be far off.", "Born charges in e, as means over directions: Bi +4.54 (principal values +3.66, +4.70 and +5.26), Mn1 +3.30 (principal values +2.18, +3.26 and +4.46), Mn2 +3.35 (principal values +2.46, +2.86 and +4.72), O1 −2.66 (principal values −3.33, −3.02 and −1.62), O2 −2.50 (principal values −3.52, −2.36 and −1.60), O3 −2.71 (principal values −3.75, −2.62 and −1.77).", "Static permittivity, with the ions free and the cell held: 33.8 along b, and from 42.3 to 50.8 in the plane of a and c, with a mean of 42.3. Of the 32.3 that the ions add to the mean, 10.2 comes from the vibration at 79 cm⁻¹ (kinetic energy 60% O, 25% Bi and 16% Mn), 4.63 from that at 96 cm⁻¹ (58% O, 26% Mn and 17% Bi) and 3.97 from that at 131 cm⁻¹ (42% Mn, 30% Bi and 27% O). The lowest vibration that adds 0.1 or more is at 67 cm⁻¹ (93% Bi), and adds 0.75. The polar vibrations' mean frequency, weighted by what each adds and taken over inverse squares, is 101 cm⁻¹.", "Optical vibrations at Γ, without the longitudinal shift, run from 39 to 555 cm⁻¹, and number 57. The lowest one's kinetic energy is 79% Bi and 14% O, and the highest one's 86% O and 13% Mn. With the field that a long polar wave brings, the highest frequency in any direction is 581 cm⁻¹, and that vibration's kinetic energy is 79% O and 20% Mn."], "on_the_method": {"caveats": ["In PBE+U, whose gaps are usually too narrow, the least direct gap is only 0.52 eV, and spin–orbit coupling is left out, so the index and the figures that follow from it may be far off."]}}, "run_times": {"this_calculation": ["Our DFT code, PBE+U DFPT Γ-point phonons, permittivity and Born charges with their ground state (20 atoms, 160 k-points, 960-point k-mesh for the field's response in a reduced basis, spin-polarised): 23 min on 32 vCPUs (AMD EPYC).", "Our DFT code, PBE+U DFPT permittivity and Born charges with their ground state (20 atoms, 605 k-points, 864-point k-mesh for the field's response in a reduced basis, spin-polarised): 13 min on 32 vCPUs (AMD EPYC).", "Our DFT code, PBE+U DFPT Γ-point phonons with their ground state (20 atoms, 605 k-points, spin-polarised): 2.3 h on 32 vCPUs (AMD EPYC).", "Together these used 93 vCPU-hours."]}}